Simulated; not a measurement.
{"formula": "KSrI2Br", "space_group": "Cmcm", "property": "relaxed structure and formation energy", "method": {"name": "r²SCAN+rVV10", "program": "our DFT code"}, "notes": ["A learned potential took the relaxation's first steps, and DFT finished it. No distortion of lower symmetry was looked for, except any that an order of spins or orbitals brings, so the crystal may be unstable against one.", "The values with spin–orbit coupling rest on a further run, with no atom moved. All the others leave it out. In our tests on six compounds, our DFT code and VASP differed by 0.01 eV per atom on average in the coupling's effect on the formation energy.", "The hull is built from a list of measured and predicted phases of these elements, in the same method. Most of those were relaxed by a learned potential and then loosely by DFT, which in a few left the potential's cell as it was.", "The formation energy is relative to bcc K, fcc Sr (ferromagnetic in r²SCAN+rVV10, unlike the real metal; the moments lower that metal by about 8 meV per Sr atom), solid I₂ and solid Br₂.", "Our list of phases has no other structure of this formula, so none was compared.", "The gap of a halide in r²SCAN+rVV10 is typically 25 to 35% too narrow, by our tests.", "With spin–orbit coupling a gap in r²SCAN+rVV10 is usually too narrow, so it needn't be nearer the real one than the gap without."], "values": {"formation_energy_eV_per_atom": -1.988, "energy_above_hull_meV_per_atom": 17, "cohesive_energy_eV_per_atom": 3.44, "band_gap_eV": 4.17, "gap_is_direct": false, "least_direct_gap_eV": 4.38, "density_g_per_cm3": 3.85, "volume_Å3_per_atom": 39.67, "magnetic_order": "none", "formation_energy_with_spin_orbit_eV_per_atom": -1.976, "band_gap_with_spin_orbit_eV": 3.97, "least_direct_gap_with_spin_orbit_eV": 4.23, "dimensions_of_bonding": 3, "is_polar": false, "nearest_neighbours_Å": {"Sr–Br": 3.03, "Sr–I": 3.27, "K–Br": 3.3}, "neighbours": {"K": "2 Br at 3.30 Å (91° apart) and 6 I (4 at 3.68 and 2 at 3.72 Å)", "Sr": "2 Br at 3.03 Å and 4 I at 3.27 Å [SrBr₂I₄ octahedron, angles 86 to 94°]", "I": "2 Sr at 3.27 Å (92° apart) and 3 K (2 at 3.68 and 1 at 3.72 Å)", "Br": "2 Sr at 3.03 Å and 2 K at 3.30 Å"}, "lowest_mixture_of_other_formulas": [{"formula": "SrIBr", "space_group": "Pnma", "share_of_atoms": 0.6, "formation_energy_eV_per_atom": -2.214, "structure_is_from": "our own calculations"}, {"formula": "KI", "space_group": "Fm-3m", "share_of_atoms": 0.4, "formation_energy_eV_per_atom": -1.693, "structure_is_from": "the Materials Project"}], "energy_above_that_mixture_meV_per_atom": 17}, "structure": {"cell": {"a": 4.693, "b": 15.184, "c": 11.134}, "sites": [["K", "4c", 0, 0.269, 0.25], ["Sr", "4a", 0, 0, 0], ["I", "8f", 0, 0.357, 0.562], ["Br", "4c", 0, 0.9215, 0.25]], "relaxed_in": "r²SCAN+rVV10", "before_relaxation": {"source": "a calculated one from the Alexandria database", "space_group": "Cmcm", "cell": {"a": 4.788, "b": 15.623, "c": 11.333}, "sites": [["K", "4c", 0, 0.2729, 0.25], ["Sr", "4a", 0, 0, 0], ["I", "8f", 0, 0.3601, 0.5602], ["Br", "4c", 0, 0.9237, 0.25]]}}, "notes_on_the_results": {"notes": ["Through its 4 I and 2 Br, Sr shares edges with 2 Sr, and corners with 2 Sr (Sr–Br–Sr 134°). That count leaves out K.", "No moments survive from a start with parallel spins.", "The band gap is indirect, from Γ to the zone-boundary point k = (0, 1, 0). The least direct gap lies at the zone-boundary point k = (0, 1, 0). Here k is in the reciprocal axes of the conventional cell."], "on_the_method": {"known_error": "On compounds with a large volume per atom in our tests, it missed measured formation enthalpies by 0.06 eV per atom and volumes by 1.7% on average. Its competing phases and elements may have used any of our builds. Put on one zero, their energies agreed within 0.13 meV per atom in nine of ten, but about one magnetic run in fifty ended in another state."}}, "run_times": {"relaxation_and_ground_state": ["The learned potential PET-MAD, first guess at the structure, which DFT may not use (10 atoms): 15 s on 4 vCPUs (AMD EPYC).", "Our DFT code, r²SCAN+rVV10 single point, 2 runs (10 atoms, 24 k-points): 9 s and 17 s (spin-polarised) on 4 vCPUs (Intel Xeon).", "Our DFT code, r²SCAN+rVV10 relaxation (10 atoms, 24 k-points, 6 steps): 27 s on 4 vCPUs (Intel Xeon).", "Our DFT code, r²SCAN+rVV10 relaxation (10 atoms, 120 k-points, 2 steps): 5 s on 16 vCPUs (AMD EPYC).", "Our DFT code, r²SCAN+rVV10 single point with band energies (10 atoms, 24 k-points, bands at 49 k-points): 7 s on 16 vCPUs (Intel Xeon).", "Our DFT code, r²SCAN+rVV10 single point with band energies (10 atoms, 24 k-points, bands at 8 k-points): 24 s on 4 vCPUs (Intel Xeon).", "Our DFT code, r²SCAN+rVV10+SOC single point with band energies, 2 runs (10 atoms, 24 k-points): 13 s (bands at 9 k-points) and 16 s (with a search for the band edges over many further k-points) on 16 vCPUs (Intel Xeon).", "Together these used 17 vCPU-minutes."]}}